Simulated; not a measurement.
{"formula": "AgMnSnS4", "space_group": "Imma", "property": "altermagnetism and spin splitting", "method": {"name": "r²SCAN", "program": "dft", "known_error": "Its classing of a given order agreed with a second analysis for all 137 antiferromagnets in our tests, and r²SCAN overstated the largest splitting by 40% in the one metal that we set against photoemission (Yang et al., arXiv:2405.12575)."}, "notes": ["A mean splitting is over a k-mesh with points where symmetry allows no splitting, which in our tests made it typically 5% too low, and can hide most of a small one.", "The remaining notes are on the crystal's structure and ground state.", "r²SCAN can choose the wrong magnetic order, or give one to a crystal that really has none."], "caution": "The crystal's structure or ground state is in some doubt; see the notes after the results.", "structure": {"cell": {"a": 7.153, "b": 7.399, "c": 11.099}, "sites": [["Ag", "4e", 0, 0.25, 0.6473], ["Mn", "4c", 0.25, 0.25, 0.25], ["Sn", "4a", 0, 0, 0], ["S", "8h", 0, 0.0335, 0.2354], ["S", "8i", 0.244, 0.25, 0.0084]], "relaxed_in": "r²SCAN", "starting_structure": "a calculated one from the Alexandria database"}, "values": {"is_altermagnet": true, "largest_spin_moment_within_a_sphere_μB": 3.72, "wave_type": "d", "mean_splitting_in_the_top_1_eV_of_filled_states_eV": 0.037, "mean_splitting_in_the_bottom_1_eV_of_empty_states_eV": 0.043, "largest_splitting_in_those_filled_states_eV": 0.382, "is_clearly_below_other_sorts_of_order": true, "best_other_order_less_best_altermagnet_meV_per_magnetic_atom": 12}, "ground_state": {"method": "r²SCAN", "program": "dft", "energy_above_hull_meV_per_atom": 0, "magnetic_order": "antiferromagnetic"}, "notes_on_the_results": {"notes": ["In the calculated order, spins are opposed in all of the Mn–Mn pairs at 3.58 Å. The real crystal's pattern can be another.", "It is an altermagnet, of d-wave type. No translation or inversion takes one spin's atoms to the other's, but a twofold rotation does. So the two spins' bands are split, with a sign that changes across two surfaces through Γ. Of the orders that were searched, the best that isn't an altermagnet lies 12 meV per Mn higher. That compares the best order of each sort on the structure and k-points of the search's rougher runs, and so leaves out what each gains by relaxing. An order that alternates from cell to cell is no altermagnet. For each of the 4 distinct ways to double the cell, the one that is most like this order was also run, with no atom moved from this order's own relaxed structure. The lowest of those, which alternates across the (011) planes, lies 14 meV per Mn higher. The energy that is given for the best other order counts the lowest of the doubled cells too.", "The splittings leave out spin–orbit coupling, and are between each band and the same band of the other spin at its k-point. The largest splitting found in the top 1 eV of the filled states is 0.38 eV, between −1.37 and −0.99 eV from the valence top, at a point near k = (0.37, 0.08, 0.63). Bands are paired in order of energy, which understates a splitting where they cross. Here k is in the reciprocal axes of the conventional cell.", "The remaining notes are on the crystal's structure and ground state.", "Calculated moments can open a gap as narrow as this crystal's in one that is really a metal, as r²SCAN's do in TaSe₂, though a real gap may also be wider."]}, "run_times": {"this_property": ["r²SCAN single point (14 atoms, 4×4×4 k-mesh, spin-polarised): 26 s on 4 vCPUs (AMD EPYC).", "r²SCAN single point, 4 runs (28 atoms, 32 k-points, spin-polarised): 17 to 29 s each on 16 vCPUs (AMD EPYC), summing to 99 s.", "Together these used 28 vCPU-minutes."]}}